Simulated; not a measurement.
{"formula": "Gd2Fe12P7", "space_group": "Pm", "property": "orbital make-up of the electronic states", "method": {"name": "r²SCAN, with Löwdin's projections of the states", "program": "our DFT code", "known_error": "In our tests on 61 crystals, our DFT code and VASP agreed within 0.05 eV on a centre and 1 point on a share nine times in ten, but another choice of orbitals often changes a share by 10 to 60% of itself, and typically moves a centre by 0.1 eV, or by 0.3 for an early metal's d and 0.7 for a metal's p."}, "notes": ["Our DFT code projects the states on free atoms' orbitals, made orthogonal by Löwdin's method, and our own script averages over energy, so counts and shares are approximate.", "A shell's centre is the mean energy of the middle 80% of its filled states, over all its element's atoms, and its marks are the means around their 10% and 90% points. Its count includes its share of the bonds, so a formally empty shell has one too.", "r²SCAN puts Gd's filled 4f states about 3 eV too high, and its empty ones too low.", "Energies are from the Fermi level, and states are counted down to −12 eV, or −17 for Gd 5d and P 3p. A shell may have gaps between its marks, so its centre is a mean and needn't be a level. Weight in a distant band can pull a mark far out, and the centre too.", "Densities of states are of both spins, and are converged to about 5%, except beside narrow peaks and in dips. Those at the Fermi level are averaged over about 0.1 eV, so beside a steep edge they take in its tail.", "The rest of the states lies in shells that aren't named, such as most elements' outer s, or in no orbital, as between the atoms. Most metals' empty p shells aren't projected on, so their neighbours' counts and shares take in part of that weight.", "The d shell of Gd is wide enough to take in part of the neighbours' states, so its weight in the filled states and at the Fermi level can be too high.", "These states are calculated without spin–orbit coupling, which would split Gd 4f.", "The remaining notes are on the crystal's structure and ground state.", "r²SCAN puts the magnetic metals Cr, Fe and Co too low in energy beside many of their compounds, so one that has been made can seem unstable, most of all where that element is among its competing phases.", "A non-collinear magnetic order, of which none was calculated, may be lower.", "r²SCAN can give a metal moments that are too large, or that the real one lacks, and can choose the wrong order."], "caution": "The crystal's structure or ground state is in some doubt; see the notes after the results.", "values": {"filled_shells": {"Gd 5d": {"electrons_per_atom": 2.6, "centre_eV": -3.64, "lower_mark_eV": null, "upper_mark_eV": -0.7}, "Gd 4f": {"electrons_per_atom": 7.1, "centre_eV": -4.89, "lower_mark_eV": -5.2, "upper_mark_eV": -4.6}, "Fe 3d": {"electrons_per_atom": 6.8, "centre_eV": -2.87, "lower_mark_eV": -5.3, "upper_mark_eV": -0.8}, "P 3p": {"electrons_per_atom": 3.9, "centre_eV": -5.21, "lower_mark_eV": -7.2, "upper_mark_eV": -2.1}}, "states_at_the_fermi_level_per_eV_per_atom": 0.47, "mean_states_per_eV_per_atom_in_ranges_from_the_fermi_level": {"−1.5 to 0 eV": 0.67, "−0.3 to 0 eV": 0.51, "0 to 0.3 eV": 0.56, "0 to 1.5 eV": 0.82}, "shares_at_the_fermi_level_percent": {"Fe 3d": 80, "P 3p": 7, "Gd 5d": 5, "Gd 4f": 1, "the rest": 7}, "states_at_the_fermi_level_per_eV_per_atom_of_its_element": {"Gd 5d": 0.25, "Gd 4f": 0.032, "Fe 3d": 0.66, "P 3p": 0.11}}, "structure": {"cell": {"a": 9.273, "b": 3.614, "c": 9.329, "beta": 119.34}, "sites": [["Gd", "1a", 0, 0, 0], ["Gd", "1b", 0.3318, 0.5, 0.669], ["Fe", "1a", 0.0873, 0, 0.382], ["Fe", "1a", 0.2951, 0, 0.9082], ["Fe", "1a", 0.3897, 0, 0.212], ["Fe", "1a", 0.6189, 0, 0.7087], ["Fe", "1a", 0.7789, 0, 0.1762], ["Fe", "1a", 0.8209, 0, 0.6092], ["Fe", "1b", 0.0493, 0.5, 0.7649], ["Fe", "1b", 0.2321, 0.5, 0.2849], ["Fe", "1b", 0.5552, 0.5, 0.1345], ["Fe", "1b", 0.5774, 0.5, 0.4675], ["Fe", "1b", 0.7088, 0.5, 0.9435], ["Fe", "1b", 0.8973, 0.5, 0.4322], ["P", "1a", 0.0816, 0, 0.6348], ["P", "1a", 0.375, 0, 0.4548], ["P", "1a", 0.5487, 0, 0.9268], ["P", "1a", 0.6709, 0, 0.3401], ["P", "1b", 0.2528, 0.5, 0.0334], ["P", "1b", 0.7945, 0.5, 0.75], ["P", "1b", 0.9412, 0.5, 0.2023]], "relaxed_in": "r²SCAN", "starting_structure": "a calculated one from the Materials Project"}, "ground_state": {"method": "r²SCAN", "program": "our DFT code", "energy_above_hull_meV_per_atom": 40, "magnetic_order": "ferrimagnetic", "kind_of_order_is_decided_in_this_method": false}, "notes_on_the_results": {"notes": ["Part of Gd 5d lies far down, among the s bands, which pull its lower mark down to −10.1 eV, so that isn't given as a value.", "Within 1.5 eV of the Fermi level the density of states, per eV and atom and averaged over about 0.1 eV, is highest (0.97) at +0.75 eV. Within 1.5 eV of the Fermi level it is lowest (0.46) at −0.05 eV.", "The remaining notes are on the crystal's structure and ground state.", "The crystal's relaxation began in space group P-6 with 21 atoms in the primitive cell, and didn't keep that symmetry.", "The magnetic order is undecided, since the lowest states are too close to rank with confidence."]}, "run_times": {"this_property": ["Our DFT code, r²SCAN single point with density of states (21 atoms, 250 k-points, 1,152-point k-mesh for the density of states, spin-polarised): 9.4 min on 16 vCPUs (AMD EPYC)."]}}